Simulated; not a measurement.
{"formula": "C8H16N2O2S2", "space_group": "P2_1/c", "property": "Bader charges", "method": {"name": "r²SCAN+rVV10, with Bader's analysis of the density", "program": "our DFT code", "known_error": "In our tests on over 100 crystals, our DFT code's and VASP's mean charges of an element differed by 0.01 e in the median, and by about 0.3 e at most, in perchlorates, where our DFT code's match a calculation with all the electrons."}, "notes": ["Sites are numbered by element in the order of the structure's list, and are given only where an element's atoms differ by 0.05 e or more.", "A Bader charge is not an oxidation state: in a salt it's usually smaller, and in an alloy it also counts how the atoms share the space.", "Our own script averages the atoms' charges, and gives any maximum of the density on a bond between two like atoms of a non-metal or metalloid to those atoms.", "The remaining notes are on the crystal's structure and ground state.", "In a crystal of molecules, the gap in r²SCAN+rVV10 was typically 35 to 45% narrower than by G₀W₀ in our tests."], "structure": {"cell": {"a": 6.563, "b": 4.668, "c": 19.555, "beta": 108.77}, "sites": [["C", "4e", 0.0916, 0.0921, 0.4961], ["C", "4e", 0.2584, 0.2529, 0.9063], ["C", "4e", 0.2564, 0.1261, 0.3339], ["C", "4e", 0.4065, 0.2158, 0.8024], ["H", "4e", 0.0154, 0.0194, 0.6072], ["H", "4e", 0.01, 0.3162, 0.2622], ["H", "4e", 0.2156, 0.0244, 0.9015], ["H", "4e", 0.3041, 0.5994, 0.8422], ["H", "4e", 0.3737, -0.0138, 0.7999], ["H", "4e", 0.4183, 0.2705, 0.9466], ["H", "4e", 0.3823, 0.2095, 0.2476], ["H", "4e", 0.426, 0.751, 0.665], ["O", "4e", 0.0399, 0.1251, 0.2851], ["N", "4e", 0.1047, 0.0902, 0.4303], ["S", "4e", 0.2551, 0.2233, 0.0652]], "relaxed_in": "r²SCAN+rVV10", "starting_structure": "a measured one from the Crystallography Open Database"}, "values": {"mean_charges_e": {"C": 0.29, "H": 0.17, "O": -1.2, "N": -1.3, "S": 0.02}, "charges_of_unlike_sites_e": {"C1": 0.29, "C2": 0.37, "C3": 0.52, "C4": -0.03, "H1": 0.47, "H2": 0.64, "H3": 0.04, "H4": 0.02, "H5": 0.01, "H6": 0.08, "H7": 0.03, "H8": 0.04}, "mean_basin_volumes_Å3": {"C": 8.1, "H": 5.7, "O": 16.4, "N": 13.4, "S": 32.3}}, "ground_state": {"method": "r²SCAN+rVV10", "program": "our DFT code", "energy_above_hull_meV_per_atom": 139, "magnetic_order": "none"}, "notes_on_the_results": {"notes": ["The remaining notes are on the crystal's structure and ground state.", "Its volume ends 6% smaller than in the measured structure from which it began. The calculation leaves out thermal and zero-point expansion."]}, "run_times": {"this_property": ["Our DFT code, r²SCAN+rVV10 single point with Bader charges (60 atoms, 70 k-points): 36 s on 16 vCPUs (Intel Xeon)."]}}